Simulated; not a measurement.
{"formula": "Ga10Si2O19", "space_group": "Cmc2_1", "property": "orbital make-up of the electronic states", "method": {"name": "r²SCAN, with Löwdin's projections of the states", "program": "our DFT code", "known_error": "In our tests on 61 crystals, our DFT code and VASP agreed within 0.05 eV on a centre and 1 point on a share nine times in ten, but another choice of orbitals often changes a share by 10 to 60% of itself, and typically moves a centre by 0.1 eV, or by 0.3 for an early metal's d and 0.7 for a metal's p."}, "notes": ["Our DFT code projects the states on free atoms' orbitals, made orthogonal by Löwdin's method, and our own script averages over energy, so counts and shares are approximate.", "A shell's centre is the mean energy of the middle 80% of its filled states, over all its element's atoms, and its marks are the means around their 10% and 90% points. Its count includes its share of the bonds, so a formally empty shell has one too.", "What a shell has below the lowest energy that is counted, as in the 2s bands of N, O and F, is left out, so its count can be short.", "Energies are from the valence-band top, and states are counted down to −12 eV, or −17 for Ga 4s. A shell may have gaps between its marks, so its centre is a mean and needn't be a level. Weight in a distant band can pull a mark far out, and the centre too.", "The shares of the highest filled and the lowest empty state are means over any states that are degenerate with them. Those within 0.3 eV can differ, since a flatter band nearby can outweigh that state.", "The rest of the states lies in shells that aren't named, such as most elements' outer s, or in no orbital, as between the atoms.", "The remaining notes are on the crystal's structure and ground state.", "The gap in r²SCAN is typically 20 to 30% too narrow, by our tests."], "structure": {"cell": {"a": 6.118, "b": 30.691, "c": 7.795}, "sites": [["Ga", "4a", 0, 0.0251, 0], ["Ga", "4a", 0, 0.1015, 0.3382], ["Ga", "4a", 0, 0.2832, 1.0123], ["Ga", "4a", 0, 0.3597, 0.3917], ["Ga", "4a", 0, 0.3958, 0.8409], ["Ga", "4a", 0, 0.4666, 0.5241], ["Ga", "8b", 0.2421, 0.4412, 0.1708], ["Ga", "8b", 0.2444, 0.1916, 0.1933], ["Si", "4a", 0, 0.1216, 0.956], ["Si", "4a", 0, 0.259, 0.3736], ["O", "4a", 0, 0.0253, 0.6146], ["O", "4a", 0, 0.0826, 0.1065], ["O", "4a", 0, 0.1004, 0.7677], ["O", "4a", 0, 0.1592, 0.289], ["O", "4a", 0, 0.2307, 0.1403], ["O", "4a", 0, 0.2842, 0.5687], ["O", "4a", 0, 0.3047, 0.2489], ["O", "4a", 0, 0.3333, 0.8348], ["O", "4a", 0, 0.4016, 0.2323], ["O", "4a", 0, 0.4109, 0.6154], ["O", "4a", 0, 0.4785, 0.1095], ["O", "8b", 0.2193, 0.1525, 0.9863], ["O", "8b", 0.238, 0.2321, 0.3922], ["O", "8b", 0.2449, 0.4683, 0.3911], ["O", "8b", 0.2492, 0.0864, 0.4452]], "relaxed_in": "r²SCAN", "starting_structure": "a calculated one from the Materials Project"}, "values": {"filled_shells": {"Ga 4s": {"electrons_per_atom": 0.5, "centre_eV": -6.17, "lower_mark_eV": -8.1, "upper_mark_eV": -3.6}, "Ga 4p": {"electrons_per_atom": 0.7, "centre_eV": -3.91, "lower_mark_eV": -6.2, "upper_mark_eV": -1.8}, "Si 3p": {"electrons_per_atom": 0.9, "centre_eV": -5.0, "lower_mark_eV": -6.8, "upper_mark_eV": -2.7}, "O 2p": {"electrons_per_atom": 5.0, "centre_eV": -2.99, "lower_mark_eV": -6.3, "upper_mark_eV": -0.8}}, "shares_within_0.3_eV_of_the_valence_band_top_percent": {"O 2p": 96, "Ga 4p": 1, "the rest": 2}, "shares_within_0.3_eV_of_the_conduction_band_bottom_percent": {"Ga 4s": 53, "O 2p": 6, "Ga 4p": 6, "the rest": 34}, "shares_of_the_highest_filled_state_percent": {"O 2p": 97, "Ga 4p": 1, "the rest": 2}, "shares_of_the_lowest_empty_state_percent": {"Ga 4s": 59, "O 2p": 3, "Ga 4p": 3, "the rest": 36}}, "ground_state": {"method": "r²SCAN", "program": "our DFT code", "energy_above_hull_meV_per_atom": 84, "magnetic_order": "none"}, "run_times": {"this_property": ["Our DFT code, r²SCAN single point with density of states (62 atoms, 4×4×4 k-mesh, 567-point k-mesh for the density of states): 7.7 min on 16 vCPUs (AMD EPYC)."]}}